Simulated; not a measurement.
{"formula": "C13H15CuN3O5", "space_group": "Pc", "property": "band gap and magnetic moments under pressure", "method": {"name": "r²SCAN+rVV10, from cells of slightly less and more volume with the shape and atoms relaxed, at 0 K", "program": "dft", "known_error": "In our tests of r²SCAN on nine mostly stiff crystals without moments, the gap's dE/d ln V was on average 1.0 eV from the measured one and its dE/dP 7 meV per GPa, though a soft crystal's error per GPa can be many times that, and those tests say nothing of a magnet's slopes."}, "notes": ["Its molecules, chains or layers are only weakly bound to one another, so the modulus, and any slope per GPa, is rough.", "The remaining notes are on the crystal's structure and ground state.", "r²SCAN binds monovalent Cu in oxides too weakly against divalent Cu and the metal, by about 0.1 eV for each Cu atom in our test against measurement. So it makes Cu₂O unstable against CuO and Cu, though the real one is stable.", "Without a U, the gap in r²SCAN+rVV10 of a compound with moments on an open d shell can be several times too narrow.", "r²SCAN+rVV10 can choose the wrong magnetic order, or give one to a crystal that really has none."], "caution": "Some of these results are doubtful; see the notes after them.", "structure": {"cell": {"a": 8.845, "b": 7.796, "c": 10.399, "beta": 103.75}, "sites": [["N", "2a", 0, 0.0941, 0], ["N", "2a", 0.1946, 0.2425, 0.9236], ["N", "2a", 0.5784, 0.1162, 0.4353], ["H", "2a", -0.0513, 0.3961, 0.13], ["H", "2a", 0.078, 0.4527, 0.7262], ["H", "2a", 0.0416, 0.0303, 0.1971], ["H", "2a", 0.1501, 0.2564, 0.383], ["H", "2a", 0.3265, 0.2505, 0.6088], ["H", "2a", 0.3995, 0.2983, 0.0609], ["H", "2a", 0.4346, 0.4245, 0.8375], ["H", "2a", 0.538, 0.0824, 0.2338], ["H", "2a", 0.594, 0.4441, 0.4108], ["H", "2a", 0.6048, 0.1638, 0.6349], ["H", "2a", 0.5873, 0.4583, 0.7545], ["H", "2a", 0.7667, 0.1847, 0.1897], ["H", "2a", 0.8738, 0.2502, 0.3249], ["H", "2a", 0.883, 0.4567, 0.7364], ["H", "2a", 0.9763, 0.1766, 0.8077], ["Cu", "2a", 0.7923, 0.0204, 0.4575], ["C", "2a", 0.0543, 0.1723, 0.9056], ["C", "2a", 0.0894, 0.0928, 0.1229], ["C", "2a", 0.2349, 0.17, 0.1528], ["C", "2a", 0.2843, 0.2414, 0.0465], ["C", "2a", 0.2703, 0.2156, 0.3971], ["C", "2a", 0.3306, 0.1702, 0.2891], ["C", "2a", 0.3684, 0.2133, 0.523], ["C", "2a", 0.4859, 0.1207, 0.3137], ["C", "2a", 0.5227, 0.1639, 0.5389], ["C", "2a", 0.5603, 0.4416, 0.8507], ["C", "2a", 0.6418, 0.2883, 0.9245], ["C", "2a", 0.9216, 0.3475, 0.5566], ["C", "2a", 0.9587, 0.474, 0.6689], ["O", "2a", 0.6439, 0.2701, 0.0442], ["O", "2a", 0.7021, 0.1822, 0.8571], ["O", "2a", 0.8367, 0.1458, 0.2722], ["O", "2a", 0.8728, 0.2005, 0.5852], ["O", "2a", 0.9411, 0.3891, 0.4459]], "relaxed_in": "r²SCAN+rVV10", "starting_structure": "a measured one from the Crystallography Open Database"}, "values": {"gap_slope_with_pressure_meV_per_GPa": 1.4, "gap_slope_with_log_volume_eV": -0.02, "least_direct_gap_slope_with_log_volume_eV": -0.06, "log_moment_slope_with_log_volume": null, "hydrostatic_bulk_modulus_GPa": 13.5}, "ground_state": {"method": "r²SCAN+rVV10", "program": "dft", "energy_above_hull_meV_per_atom": 196, "band_gap_eV": 1.83, "magnetic_order": "antiferromagnetic", "kind_of_order_is_decided_in_this_method": false}, "notes_on_the_results": {"notes": ["With 2% less and more volume (steps of 0.02 in ln V), and the shape and atoms relaxed, in the same magnetic order, the pressure changes by +0.29 and −0.25 GPa, which is a bulk modulus of 13.5 GPa. Each 1% of volume changes a by 0.42%, b by 0.45% and c by 0.27%, and the angles too.", "The r²SCAN+rVV10 gap changes by 0 meV when squeezed and by −1 meV when stretched, so dE/d ln V is −0.02 eV and dE/dP is 1.4 meV per GPa.", "The least direct gap changes by +1 meV when squeezed and by −1 meV when stretched, so its dE/d ln V is −0.06 eV and its dE/dP is 4.4 meV per GPa.", "The moments are too weak for a slope, at 0.033 μB per atom. From the squeezed cell to the stretched one, the integral of the spin density's size is 0.033, 0.033 and 0.033 μB per atom.", "A slope of under 1 eV in the volume is within the method's error, so even its sign is unsure.", "The remaining notes are on the crystal's structure and ground state.", "Its volume ends 6% smaller than in the measured structure from which it began. The calculation leaves out thermal and zero-point expansion.", "The magnetic order is undecided, since the lowest states are too close to rank with confidence.", "The gap depends on the order: in r²SCAN+rVV10 and on the same k-points, another state, with a net moment of 1.0 μB per formula unit, has a gap that is 0.06 eV narrower."]}, "run_times": {"this_property": ["r²SCAN+rVV10 relaxation in a fixed cell, 9 runs (74 atoms, 60 k-points, spin-polarised): from 2.0 min (1 step) to 9.8 min (11 steps) on 16 vCPUs, summing to 64 min.", "r²SCAN+rVV10 single point with band energies, 3 runs (74 atoms, 60 k-points, spin-polarised): from 84 s (bands at 39 k-points) to 3.3 min (bands at 70 k-points) on 16 vCPUs (AMD EPYC), summing to 7.0 min.", "Together these used 19 vCPU-hours."]}}